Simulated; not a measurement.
{"formula": "Ba2CaIr3O12", "space_group": "C2/m", "property": "Mössbauer parameters", "of": {"nucleus": "193Ir"}, "method": {"name": "r²SCAN", "program": "dft", "known_error": "These runs use the DFT code's usual PAW data, as the ground state did."}, "notes": ["The hyperfine field rests on the calculated magnetic order, leaves out its orbital and dipolar parts, which can be as large, and isn't given as a value. It has hardly been tested at this nucleus, and may be several times off.", "Spin–orbit coupling is left out, which can move the gradients at and beside Ir. In our tests it moved some heavy elements' by next to nothing, and Bi's in Bi₂Se₃ by over half.", "The gradients are those of the magnetic state, whose order, uneven filling of the orbitals or slight distortion can give a site a gradient or an asymmetry that the structure's symmetry forbids.", "The gradient at Ir depends on how its open d shell is filled, which spin–orbit coupling, left out here, can change. In our tests on four salts of Fe with nearly degenerate d orbitals, the splittings were mostly 1.6 to 3 times too large.", "The remaining notes are on the crystal's structure and ground state.", "Without a U, r²SCAN can turn an insulating oxide or halide with moments into a metal.", "The magnetic orders were compared without spin–orbit coupling, which is strong on Ir, and can change which is lowest.", "r²SCAN can give a metal moments that are too large, or that the real one lacks, and can choose the wrong order."], "caution": "Some of these results are doubtful; see the notes after them.", "values": {"sites": {"Ir1": {"isomer_shift_mm_per_s": 0.38, "quadrupole_splitting_mm_per_s": -0.15, "Vzz_1e21_V_per_m2": -0.97, "asymmetry": 0.02, "Vzz_axis": "at 19° to its shortest bond (to O)", "contact_hyperfine_field_T": null}, "Ir2": {"isomer_shift_mm_per_s": 1.01, "quadrupole_splitting_mm_per_s": 2.78, "Vzz_1e21_V_per_m2": 17.4, "asymmetry": 0.48, "Vzz_axis": "towards a neighbouring O", "contact_hyperfine_field_T": null}}, "mean_isomer_shift_mm_per_s": 0.8}, "structure": {"cell": {"a": 11.936, "b": 7.135, "c": 7.17, "beta": 124.66}, "sites": [["Ba", "4i", 0.4015, 0, 0.643], ["Ca", "2a", 0, 0, 0], ["Ir", "2c", 0, 0, 0.5], ["Ir", "4e", 0.25, 0.25, 0], ["O", "4i", 0.1107, 0, 0.3923], ["O", "4i", 0.2276, 0, 0.0808], ["O", "8j", 0.1004, 0.2233, 0.6873], ["O", "8j", 0.1276, 0.3125, 0.0692]], "relaxed_in": "r²SCAN", "starting_structure": "a calculated one from the Alexandria database"}, "ground_state": {"method": "r²SCAN", "program": "dft", "energy_above_hull_meV_per_atom": 61, "magnetic_order": "ferromagnetic", "kind_of_order_is_decided_in_this_method": false}, "notes_on_the_results": {"notes": ["The parameters are for atoms at rest. Velocities are for the γ ray of 73 keV. The splitting has the sign of eQVzz, for the ground level's tabulated quadrupole moment Q of +751 mb (Stone, IAEA, INDC(NDS)-0833, 2021). A site's number counts its element's sites in the structure's order.", "At Ir1, a coarser mesh of k-points changes the quadrupole splitting by 0.01 mm/s.", "At Ir1 the calculation gives a contact hyperfine field of −37.8 T, counted as positive along the crystal's net spin moment.", "At Ir2 the calculation gives a contact hyperfine field of −45.1 T, counted as positive along the crystal's net spin moment.", "By Löwdin's projections in the DFT code, Ir1's d orbitals hold 6.70 electrons, and dxy + dx²−y² − (dxz + dyz)/2 − dz² is +0.38, with z along the axis of Vzz; Ir2's d orbitals hold 6.58 electrons, and dxy + dx²−y² − (dxz + dyz)/2 − dz² is +0.04, with z along the axis of Vzz. These counts move charge from anions to cations, so they compare only between sites with like neighbours, and to about 0.03 electron. A positive imbalance makes Vzz more positive, but uneven p orbitals, which aren't counted, often outweigh it.", "The isomer shift is against Ir metal, from the density at the nucleus by a straight line that is fitted to the measured shifts of 7 sites. So few sites make the known error itself unsure, and five of them are complex ions, which we calculated in salts of our own choice.", "The remaining notes are on the crystal's structure and ground state.", "The crystal's relaxation began in space group R-3m with 18 atoms in the primitive cell, and didn't keep that symmetry.", "The magnetic order is undecided, since an order that lay near or below parallel spins in rougher runs has no final run on this structure.", "We don't give the band gap with spin–orbit coupling, which is in doubt."]}, "run_times": {"this_property": ["r²SCAN single point with electric field gradients (72 atoms, 120 k-points, spin-polarised): 3.3 min on 16 vCPUs (Intel Xeon).", "r²SCAN single point with electric field gradients on a coarser k-mesh as a check (72 atoms, 72 k-points, spin-polarised): 4.9 min on 16 vCPUs (Intel Xeon).", "r²SCAN single point (72 atoms, 128 k-points, spin-polarised): 15 min on 16 vCPUs (AMD EPYC).", "Together these used 6.2 vCPU-hours."]}}